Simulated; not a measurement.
{"material": "amorphous Sn₅₂In₄₈ oxide", "nominal_atomic_percent": {"In": 17.39, "O": 63.77, "Sn": 18.84}, "how_its_cells_were_made": "The learned potential PET-MAD-S 1.6 cooled 6 melts of about 101 atoms (starting temperature 3300 to 3800 K) at 73 to 230 K/ps, with its pressure corrected to DFT's, to 45% of their starting temperature, and then to 300 K in a few ps. VASP, in r²SCAN+rVV10 without spin, then relaxed each glass's atoms and volume at 0 K. Springs kept the hot anions from pairing. So fast a quench leaves more disorder than a real glass has, and the composition may really crystallise or unmix.", "cell": "Number 4 of 6. One cell's values scatter about the glass's.", "atoms_in_the_cell": {"In": 18, "O": 65, "Sn": 19}, "structure": {"method": "A learned potential's quench, last relaxed in r²SCAN+rVV10 by our DFT code.", "cubic_cell_side_angstrom": 11.032, "positions_angstrom": {"In": [[6.56, 0.15, 6.3], [7.32, 4.35, 6.15], [3.15, 9.68, 7.2], [7.19, 4.7, 0.79], [7.15, 2.05, 9.09], [6.16, 9.19, 8.83], [0.56, 9.73, 9.96], [9.22, 10.05, 8.05], [0.97, 7.11, 7.33], [2.73, 7.96, 4.31], [6.08, 8.13, 1.6], [3.13, 0.65, 4.14], [0.07, 9.98, 5.73], [8.78, 7.43, 5.64], [10.8, 8.21, 2.59], [2.11, 4.14, 8.62], [1.26, 1.34, 7.47], [5.65, 0.53, 1.15]], "O": [[2.81, 2.45, 10.61], [6.49, 3.24, 4.38], [7.43, 6.84, 0.58], [6.44, 4.07, 10.0], [2.37, 5.89, 0.42], [3.19, 2.33, 7.91], [0.44, 2.86, 8.75], [1.93, 5.23, 6.72], [0.52, 3.97, 0.54], [3.01, 9.83, 3.27], [4.3, 1.46, 2.6], [10.43, 6.32, 1.69], [9.9, 1.99, 3.9], [8.65, 3.03, 7.22], [4.05, 8.45, 5.77], [10.35, 10.12, 3.71], [4.53, 10.51, 8.47], [9.12, 9.4, 6.07], [6.4, 9.1, 6.64], [9.63, 4.91, 10.16], [8.55, 2.2, 10.54], [3.58, 3.13, 4.77], [4.14, 7.69, 0.84], [1.86, 7.63, 2.4], [1.51, 1.41, 2.87], [7.58, 0.62, 4.52], [4.59, 0.73, 5.67], [7.42, 11.02, 8.28], [0.94, 2.82, 5.9], [5.4, 5.08, 2.03], [6.26, 10.09, 2.44], [10.36, 0.75, 6.79], [6.99, 6.34, 5.48], [6.67, 9.45, 10.91], [3.72, 10.7, 0.44], [1.13, 5.95, 9.2], [4.91, 7.52, 3.3], [0.65, 9.93, 1.34], [8.64, 4.06, 2.21], [9.99, 6.51, 7.15], [9.61, 10.23, 10.16], [10.2, 7.5, 10.29], [5.22, 7.29, 9.24], [8.96, 8.92, 1.81], [10.07, 6.92, 4.12], [3.76, 5.16, 9.31], [8.73, 0.67, 2.05], [0.21, 1.51, 0.58], [0.17, 9.22, 7.92], [6.54, 2.51, 1.78], [1.93, 0.05, 9.0], [3.14, 3.92, 2.21], [9.18, 4.33, 4.98], [7.51, 8.43, 4.07], [1.98, 8.47, 10.68], [7.48, 5.6, 7.98], [5.24, 4.5, 6.9], [2.72, 7.9, 8.15], [1.98, 10.97, 5.95], [3.06, 5.85, 4.08], [5.53, 1.33, 10.27], [6.27, 2.08, 7.22], [8.13, 8.19, 8.9], [0.72, 4.31, 3.42], [1.1, 8.18, 5.51]], "Sn": [[3.66, 0.83, 9.76], [4.55, 2.62, 6.47], [9.98, 5.12, 3.28], [9.98, 2.58, 5.84], [1.89, 2.66, 1.3], [8.13, 10.13, 3.28], [10.31, 2.9, 10.36], [5.83, 7.91, 5.08], [8.0, 2.3, 3.21], [8.54, 8.64, 10.92], [1.96, 4.37, 4.94], [0.33, 5.92, 0.02], [4.97, 3.29, 2.97], [3.51, 6.02, 2.09], [2.66, 9.28, 1.38], [5.64, 5.37, 8.71], [3.23, 7.06, 9.91], [10.77, 0.55, 2.3], [9.07, 6.35, 8.88]]}}, "density": {"method": "The volume that VASP's r²SCAN+rVV10 gave after the learned potential's quench.", "known_error": "It was 4% from the measured density (root mean square) in 45 oxide glasses and dense films.", "g_per_cm3": 6.63}, "thermal_conductivity": {"method": "Calculated by the harmonic theory of Allen and Feldman, in r²SCAN+rVV10 without spin, by our plane-wave PAW DFT code. That relaxed the cell's atoms again at its volume, to 0.003 eV/Å, and found its force constants by perturbation theory, at 500 eV and Γ. They were interpolated to 4×4×4 wavevectors, with the long-ranged forces of the Born charges. A mode's diffusivity sums its couplings to the others by the heat flux, and we gave that sum's delta function a Gaussian's standard deviation of 1 meV, which is four spacings of the lower half of the modes. The modes have Bose–Einstein statistics, and the structure is frozen at every temperature. Anharmonicity, the long free paths of sound waves, any electrons' heat and a film's interfaces are left out.", "known_error": "It usually reads low, and it failed its check on films. For about 55 bulk oxide glasses at room temperature, it gave a median 0.8 of the measured value, and 0.65 to 1.1 for eight in ten. About a quarter of those were measured as diffusivities, which we multiplied by our own heat capacities. For 19 oxide and nitride films the median was 0.8 too, but that range was 0.5 to 1.6, and it predicted the changes between one laboratory's films no better than assuming none. In–Zn and In–Ga–Zn oxides read 0.45 to 0.75, and no oxide of Hf or Zr could be checked. Other temperatures are nearly unchecked, and the cold values can be much lower still, as Si₃N₄'s was at 100 K.", "at_300_k_w_per_m_k": 0.785, "along_x_y_and_z_at_300_k_w_per_m_k": [0.838, 0.763, 0.755], "by_temperature_w_per_m_k": {"100 K": 0.442, "150 K": 0.579, "200 K": 0.673, "250 K": 0.739, "300 K": 0.785, "400 K": 0.842, "500 K": 0.872, "600 K": 0.891}}, "dielectric_response": {"method": "Perturbation theory in r²SCAN+rVV10 by our DFT code, on a shifted 2×2×2 mesh, with the ions' part from the harmonic modes at Γ. One soft mode can dominate that part in a cell.", "known_error": "These weren't themselves checked against measurements. In 356 oxide cells both constants were a median 2% above those of a method in VASP, whose static constant erred by about 25% against measured oxides. That one was 1.6 to 1.8 times too high for five of nine films with much La or Zr, and only 0.4 to 0.6 of the four highest measured constants, those of Nb₂O₅, SrTa₂O₆, LaLuO₃ and a bismuth borate.", "electronic_dielectric_constant": 4.33, "static_dielectric_constant": 15.0, "mean_born_charges_e": {"In": 3.35, "O": -2.1, "Sn": 4.01}}, "notes_on_the_results": {"remarks": ["1 of the 6 melts showed Bragg peaks at first, and ended amorphous only when cooled again, faster."]}, "run_times": ["r²SCAN+rVV10 relaxation, perturbation theory with a field and Allen–Feldman sums in our DFT code (102 atoms): 755 s on 16 vCPUs (AMD EPYC)."]}